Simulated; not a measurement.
{"formula": "Sr2CuRhO5", "space_group": "Cmc2_1", "property": "magnetic ground state among collinear orders", "method": {"name": "r²SCAN+U (U = 3 eV on Cu)", "program": "dft", "known_error": "It can choose the wrong order, or give one to a crystal that really has none, and on three antiferromagnets of divalent Cu in our tests, r²SCAN with a U made the strongest coupling 1.3 to 1.9 times the measured one. Its competing phases and elements may have used any of our builds. Put on one zero, their energies agreed within 0.13 meV per atom in nine of ten, but about one magnetic run in fifty ended in another state."}, "notes": ["The moments are spins alone, and a site's is that within a sphere whose radius is about 0.4 of its atom's shortest bond. That holds only a third to three quarters of a 4d or 5d ion's spin.", "A label such as O1 counts that element's sites, in the structure's order.", "Where Cu is beyond divalent, the gap and the moments can be false: r²SCAN with a U gave both to LaCuO₃, whose films are paramagnetic metals (Wang et al., arXiv:2504.07369, 2025)."], "caution": "Some of these results are doubtful; see the notes after them.", "structure": {"cell": {"a": 3.334, "b": 14.555, "c": 9.608}, "sites": [["Sr", "4a", 0, 0.1208, 0], ["Sr", "4a", 0, 0.1236, 0.4014], ["Cu", "4a", 0, 0.4611, 0.2294], ["Rh", "4a", 0, 0.2145, 0.6951], ["O", "4a", 0, 0.0736, 0.6747], ["O", "4a", 0, 0.288, 0.066], ["O", "4a", 0, 0.2916, 0.324], ["O", "4a", 0, 0.349, 0.6982], ["O", "4a", 0, 0.4956, 0.4177]], "relaxed_in": "r²SCAN+U (U = 3 eV on Cu)", "starting_structure": "a calculated one from the Alexandria database"}, "values": {"magnetic_order": "antiferromagnetic", "kind_of_order_is_decided_in_this_method": true, "net_moment_μB_per_formula_unit": 0.0, "site_moments_μB": {"Cu": [0.55, -0.55], "Rh": [0.44, -0.44], "O1": [0.04, -0.04], "O2": [0.08, -0.08], "O3": [0.12, -0.12], "O4": [0.13, -0.13], "O5": [0.12, -0.12]}, "list_of_orders": [{"order": "the ground state's order (spins opposed in half of the Cu–Rh pairs at 3.14 Å, none at 4.68 Å and all of the Cu–Cu pairs at 4.93 Å)", "energy_meV_per_magnetic_atom": -17.2}, {"order": "spins opposed in half of the Cu–Rh pairs at 3.14 Å, all at 4.68 Å and all of the Cu–Cu pairs at 4.93 Å", "energy_meV_per_magnetic_atom": -17.1}, {"order": "spins opposed in half of the Cu–Rh pairs at 3.14 Å, none at 4.68 Å and none of the Cu–Cu pairs at 4.93 Å", "energy_meV_per_magnetic_atom": -15.1}, {"order": "spins opposed in all of the Cu–Rh pairs at 3.14 Å, none at 4.68 Å and all of the Cu–Cu pairs at 4.93 Å", "energy_meV_per_magnetic_atom": -8.2}, {"order": "Cu opposed to Rh (spins opposed in all of the Cu–Rh pairs at 3.14 Å, all at 4.68 Å and none of the Cu–Cu pairs at 4.93 Å)", "energy_meV_per_magnetic_atom": -6.0}, {"order": "parallel spins", "energy_meV_per_magnetic_atom": 0}]}, "ground_state": {"method": "r²SCAN+U", "program": "dft", "energy_above_hull_meV_per_atom": 95}, "notes_on_the_results": {"notes": ["By their coarse meshes of k-points, the list's energies can be several meV off.", "Spins are opposed in half of the Cu–Rh pairs at 3.07 Å and in all of the Cu–Cu pairs at 3.33 Å.", "This is the lowest state found from 15 collinear starts. The list's distances and energies, per Cu or Rh atom, are from rougher runs with fewer k-points, on the structure relaxed from parallel spins. With the two compared states relaxed and with the full k-points, this state lies 38 meV per Cu or Rh atom below parallel spins. The list leaves out further states, from −14.7 up.", "In its magnetic order, a distortion strains the crystal by up to 0.3% and shifts atoms by up to 0.05 Å, which is averaged out in the structure that is given. Before that averaging, Rh has 6 O at 1.96 to 2.12 Å.", "The electrons with a U may settle in several states, and this is the lowest that a search found in this cell.", "The crystal has moments on Rh, which has no U, and in our tests on such compounds so narrow a gap in r²SCAN+U was typically a seventh of HSE06's.", "The ground state leaves out spin–orbit coupling, which is strong on Rh, and can change or remove the moments, and with them the order and any gap."]}}